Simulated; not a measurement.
{"formula": "V3Sn", "space_group": "Cmcm", "property": "optical response and colour of a metal", "method": {"name": "r²SCAN", "program": "dft", "known_error": "In our tests on 21 metals, its reflectance near 633 nm missed the measured one by 4 percentage points in the median, but by 19 to 28 in copper, TiN and AuAl₂, and in an earlier test by 38 in VN."}, "notes": ["The spectrum is that of independent particles, without local fields or spin–orbit coupling. The free electrons' damping isn't calculated, but taken as 0.1 eV. The transitions between bands are smeared by 0.1 eV, and their lifetimes, which would smooth peaks and dips, are left out.", "A reflectance is a flat surface's at normal incidence, and the colour is that of its mirror reflection in daylight. They and ε are means over polarisations. The film is free-standing and has that mean ε, and the sunlight is AM1.5G. The sphere is far smaller than the wavelength, and a value for a range is a mean over photon energy.", "These are the figures of the magnetic order that is given, and can change much with that order. The plasma energy and colour can be far off if the moments are false.", "The lowest plasmon is taken as the first energy at which ε₁ rises through zero with an ε₂ under 2, or under 5 if that zero is sharp. The strongest peak of energy loss can lie far higher. Over 8 eV ε₁ often grazes zero, so the plasmon can be many eV wide, and another zero could have counted. Its energy hasn't been tested against measurement.", "The remaining notes are on the crystal's structure and ground state.", "A real form can lie above another if it is made at high pressure or temperature. DFT can also misrank two forms, as r²SCAN puts rutile above anatase, and hcp Co above bcc.", "r²SCAN can give a metal moments that are too large, or that the real one lacks, and can choose the wrong order."], "caution": "The crystal's structure or ground state is in some doubt; see the notes after the results.", "structure": {"cell": {"a": 5.894, "b": 9.433, "c": 4.455}, "sites": [["V", "4c", 0, 0.128, 0.25], ["V", "8g", 0.2377, 0.9139, 0.25], ["Sn", "4c", 0, 0.6633, 0.25]], "relaxed_in": "r²SCAN", "starting_structure": "a measured one from the Crystallography Open Database"}, "values": {"unscreened_plasma_energy_of_free_electrons_eV": 2.89, "least_unscreened_plasma_energy_over_polarisations_eV": 2.6, "polarisation_of_plasmon_and_onset": "along c", "lowest_plasmon_eV": 18.98, "interband_onset_eV": null, "reflectance_percent": {"450 nm": 51, "550 nm": 53, "633 nm": 53, "650 nm": 53}, "permittivity_at_633_nm": {"ε1": 4.0, "ε2": 23}, "interband_ε2": {"0.5 eV": 47, "0.75 eV": 44, "1 eV": 36, "1.25 eV": 35, "1.5 eV": 30, "2 eV": 22, "3 eV": 19, "5 eV": 8.5}, "colour_CIELAB": {"L*": 78, "a*": 0, "b*": 2, "C*": 2}, "sunlight_absorbed_by_an_opaque_piece_percent": 44, "daylight_through_a_10_nm_film_percent": 20, "width_of_hyperbolic_range_eV": 0.0, "absorption_of_a_small_sphere_in_water_um2_per_um3": {"400 to 700 nm": 11, "700 to 1350 nm": 4.2}, "mean_interband_ε2_from_800_to_2500_nm": 38}, "ground_state": {"method": "r²SCAN", "program": "dft", "energy_above_hull_meV_per_atom": 33, "magnetic_order": "antiferromagnetic"}, "notes_on_the_results": {"notes": ["The free electrons' plasma energy is 2.89 eV (2.7 along a, 2.6 along b and 3.3 along c). The plasmon is given for light polarised along c, where the crystal conducts best. That polarisation's ε₁ first rises through zero at 0.57 eV, but with an ε₂ of 50 that is too damped to count as a plasmon. The lowest zero that is sharp, or has little loss, is the plasmon at 18.98 eV.", "Up to 8 eV, the mean ε₂ of the transitions between bands has a local peak of 9.0 at 6.4 eV. For light polarised along c, the ε₂ of the transitions between bands is already over 1 at 0.3 eV, the lowest energy that is looked at, so no onset is given. A clear window, in which it stays under 1 just above the plasmon, is looked for only where the plasmon lies under 5 eV.", "At 633 nm, depending on the polarisation, it reflects 49% along a, 52% along b and 57% along c, a contrast of 9 points by the unrounded values.", "The absorption of a small sphere of it in water has no strong, clear peak between 0.5 and 5 eV, but rises to 63 μm² per μm³ by 5 eV. The sphere's plasmon needs ε₁ near −3.5 and a small ε₂.", "From 2.77 eV to 3.68 eV, ε₁ is negative for one polarisation and positive for another, and that is the widest of several such stretches. But to count as hyperbolic it has to be larger in size than ε₂ in both, and no such range is 0.05 eV wide. Within that stretch it comes nearest at 3.09 eV, where ε is 2.6 + 20i along a, 4.0 + 21i along b and −3.0 + 17i along c.", "The remaining notes are on the crystal's structure and ground state.", "The crystal's relaxation began in space group P6_3/mmc with 8 atoms in the primitive cell, and didn't keep that symmetry.", "The crystal lies 33 meV per atom above another structure of this formula, a measured one (COD 1540204) in space group Pm-3n.", "Against the structure on which the magnetic orders were first compared, the lowest one's relaxation strains the crystal by up to 5.0% and shifts atoms by up to 0.22 Å."]}, "run_times": {"this_property": ["r²SCAN single point with independent-particle optics (8 atoms, 756 k-points, 68 empty bands, spin-polarised): 17 min on 16 vCPUs (Intel Xeon)."]}}